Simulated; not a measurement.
{"formula": "Cr3Al", "space_group": "Pm-3n", "property": "surface energy and work function", "of": {"face": "(1 0 0)", "termination": "half a plane of Cr, with Cr2Al at 1.22 Å beneath it as cut"}, "method": {"name": "r²SCAN on a slab", "program": "dft", "known_error": "In our r²SCAN tests on four faces of Fe and Ni, work functions were 0.25 to 1.0 eV too low, and Fe's mean surface energy matched measurement; other magnets' are untested."}, "notes": ["The slab was started in the crystal's magnetic order, and no other was tried at the face.", "The surface stress is rough: in our test on one face of a metal, it went from 0.8 to 1.9 N/m with the mesh and the thickness.", "The moments are sizes, for each element's outermost atoms, however deep those lie. Each is within a sphere whose radius is about 0.4 of its atom's shortest bond, so a change in that bond at the face changes the value by that alone.", "The cut leaves half of one plane on each side, and a face that ends in a whole plane can have very different values.", "The cut breaks 37.8 Cr–Cr (2.45 to 3.13 Å) and 25.2 Cr–Al (2.67 to 2.79 Å) bonds per nm², for the two new faces together.", "The slab is bare and stoichiometric. A learned potential (PET-OMat) chose its cut and starting positions, from which r²SCAN relaxed it. A reconstruction may have been missed, and no other thickness was tried.", "The remaining notes are on the crystal's structure and ground state.", "r²SCAN puts the magnetic metals Cr, Fe and Co too low in energy beside many of their compounds, so one that has been made can seem unstable, most of all where that element is among its competing phases.", "r²SCAN can give a metal moments that are too large, or that the real one lacks, and can choose the wrong order.", "r²SCAN's large moments on Cr made several metals' volumes over 5% too large in our tests."], "caution": "The crystal's structure or ground state is in some doubt; see the notes after the results.", "structure": {"cell": {"a": 4.88}, "sites": [["Cr", "6c", 0.25, 0, 0.5], ["Al", "2a", 0, 0, 0]], "relaxed_in": "r²SCAN", "starting_structure": "a calculated one from the Alexandria database", "slab": {"atoms": 48, "thickness_A": 14.6, "surface_cell": {"a": 6.88, "b": 6.92, "gamma": 90.0}}}, "values": {"surface_energy_J_per_m2": 1.81, "work_function_eV": 4.26, "tensile_surface_stress_averaged_over_directions_N_per_m": 1.0, "outer_atoms_move_out_from_slab_middle_A": {"Cr": -0.04}, "moment_within_spheres_of_topmost_atoms_μB": {"Cr": 3.51}, "their_moment_within_spheres_in_the_crystal_μB": {"Cr": 2.94}}, "ground_state": {"method": "r²SCAN", "program": "dft", "energy_above_hull_meV_per_atom": 141, "magnetic_order": "antiferromagnetic"}, "notes_on_the_results": {"notes": ["The remaining notes are on the crystal's structure and ground state.", "In its magnetic order, a distortion strains the crystal by up to 0.6% and shifts atoms by up to 0.09 Å, which is averaged out in the structure that is given."]}, "run_times": {"this_property": ["The learned potential PET-OMat, first guess at the structure, which DFT may not use (8 atoms): 9 s on 4 vCPUs (AMD EPYC).", "The learned potential PET-OMat, screening and relaxations of candidate slabs, 3 runs (at most 96 atoms): from 65 s (1 face) to 2.8 min (8 faces) on 16 vCPUs, summing to 5.1 min.", "r²SCAN relaxation in a fixed cell, 6 runs (spin-polarised, cell with vacuum): from 56 s (24 atoms, 48 k-points, 7 steps) to 7.3 min (64 atoms, 18 k-points, 7 steps) on 16 vCPUs, summing to 24 min.", "r²SCAN single point, 8 runs (spin-polarised): from 60 s (16 atoms, 960 k-points) to 12 min (64 atoms, 40 k-points, cell with vacuum) on 16 vCPUs, summing to 36 min.", "r²SCAN single point, 3 runs (spin-polarised): from 7 s (16 atoms, 896 k-points) to 9 s (48 atoms, 48 k-points, cell with vacuum) on one H100 GPU, summing to 24 s.", "Together these used 17 vCPU-hours and 24 s of an H100.", "These runs were for 6 cuts of its faces together."]}}